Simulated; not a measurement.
{"formula": "Zr3Cu2Al", "space_group": "P4/mmm", "property": "plasma frequency and Fermi velocity", "method": {"name": "r²SCAN", "program": "The DFT code and BoltzTraP2 26.3.1", "known_error": "In our tests on 28 metals, its plasma frequencies missed the measured ones by 13% in the median and were mostly too high, most of all in the magnets Fe and FeSn, at 1.7 and 2.6 times the measured."}, "notes": ["BoltzTraP2 interpolated the bands from 1617 irreducible k-points. The sums over the Fermi surface are at 300 K, without spin–orbit coupling. The plasma frequency is Drude's, unscreened. All electrons are taken to have one mean free path λ, which isn't calculated. Correlations that make electrons heavier are left out.", "These are the figures of the magnetic order that is given, and can change much with that order."], "caution": "The crystal's structure or ground state is in some doubt; see the notes after the results.", "structure": {"cell": {"a": 3.158, "c": 10.782}, "sites": [["Zr", "1a", 0, 0, 0], ["Zr", "2g", 0, 0, 0.319], ["Cu", "2h", 0.5, 0.5, 0.1524], ["Al", "1d", 0.5, 0.5, 0.5]], "relaxed_in": "r²SCAN", "starting_structure": "a calculated one from the Alexandria database"}, "values": {"plasma_frequency_eV": 3.26, "rms_fermi_velocity_1e5_m_per_s": 3.49, "resistivity_times_mean_free_path_1e-16_ohm_m2": 18.7, "lowest_plasma_frequency_eV": 3.16, "highest_plasma_frequency_eV": 3.46, "resistivity_times_mean_free_path_along_best_axis_1e-16_ohm_m2": 16.7, "resistivity_times_mean_free_path_along_worst_axis_1e-16_ohm_m2": 24.4}, "ground_state": {"method": "r²SCAN", "program": "dft", "energy_above_hull_meV_per_atom": 69, "magnetic_order": "antiferromagnetic", "kind_of_order_is_decided_in_this_method": false}, "notes_on_the_results": {"notes": ["The plasma frequency is 3.16 eV in the ab plane and 3.46 along c, with a root mean square of 3.26. On their own k-mesh, these sums have 0.60 states per eV and atom at the Fermi level.", "The resistivity times λ is 16.7 × 10⁻¹⁶ Ω m² in the ab plane and 24.4 along c, with a harmonic mean of 18.7.", "The remaining notes are on the crystal's structure and ground state.", "The magnetic order is undecided, since the lowest states are too close to rank with confidence. DFT often gives a metal weak moments that the real one lacks, so this one's may not be real."]}, "run_times": {"this_property": ["r²SCAN single point with band energies, 13 runs (12 atoms, 484 k-points, spin-polarised): from 19 s (bands at 108 k-points) to 38 s (bands at 320 k-points) on 16 vCPUs (AMD EPYC), summing to 6.2 min.", "BoltzTraP2, band interpolation and Boltzmann transport, 5 runs (12 atoms, 22 bands): from 5 s (63 irreducible k-points) to 25 s (1,617 irreducible k-points) on 4 vCPUs (AMD EPYC), summing to 53 s.", "Together these used 1.7 vCPU-hours."]}}